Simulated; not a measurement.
{"series": "Reduction of W(V) with 1 × chloride, at a net charge of q, to W(IV), with no proton", "what_changes": "the net charge q, by protons", "about": "These values are gathered from the members' own records, and the series may have further members that aren't given here. A pair of members is compared in the methods that have both. The methods disagree on it if two put it in opposite orders, each by more than any stated margin, and it's otherwise too close to tell if one is within that margin. Signs are counted likewise. A percentage is null where the mean size is within the margin. Agreement between methods doesn't show that they're right.", "quantities": [{"quantity": "standard potential against the hydrogen electrode, in V, with 12 outer waters", "methods_and_checks": ["Single points in def2-TZVPD and SMD water, with any CCSD(T) in a local approximation (DLPNO) and near its basis limit, on B3LYP-D4's structures and vibrations of the lowest forms that a learned potential proposed, at 25 °C. Any CCSD(T) has ωB97M-V's outer waters. All methods share their arrangements, which scatter by about 6 kJ/mol a solute, so small differences between members may be chance. Against 76 potentials that were measured, or follow from measured constants, ωB97M-V's values with 12 outer waters were 0.20 V off on average (34% of their mean size), with a mean error of +0.12. The other methods' average misses were: PBE0-D3(BJ) 0.19, r²SCAN-D4 0.31, CCSD(T) 0.08 (on 12). Between like-charged cases that differ only in the ion or the ligand, the 104 changes were off by 35% of their measured mean size, and 96% of the 83 of 0.2 V or more had the right sign. Within one oxidation state, the 46 changes were off by 14% of their measured mean size, and 100% of the 35 of 0.2 V or more had the right sign. The check of ωB97M-V, whose marks were 0.3 V, 50% and 85%, was passed."], "members": [{"member": "q = 0", "note": "[WOCl(OH)₂(H₂O)₂] + e⁻ ⇌ [WCl(OH)₄(H₂O)]⁻.", "ωB97M-V": -0.91, "PBE0-D3(BJ)": -0.91, "r²SCAN-D4": -1.1}, {"member": "q = −1", "note": "[WOCl(OH)₃(H₂O)]⁻ + e⁻ ⇌ [WCl(OH)₅]²⁻.", "ωB97M-V": -1.37, "PBE0-D3(BJ)": -1.32, "r²SCAN-D4": -1.5}], "agreement": {"margin": 0.05, "all methods": {"on_each_member's_sign": {"agree": 2, "disagree": 0}, "on_each_pair's_order": {"agree": 1, "disagree": 0}}, "PBE0-D3(BJ) against ωB97M-V": {"on_each_member's_sign": {"agree": 2, "disagree": 0}, "on_each_pair's_order": {"agree": 1, "disagree": 0}, "mean_difference": 0.025, "mean_absolute_difference_as_percent_of_the_mean_size": 2.2, "mean_absolute_difference_in_changes_between_members_as_percent_of_their_mean_size": 10.9}, "r²SCAN-D4 against ωB97M-V": {"on_each_member's_sign": {"agree": 2, "disagree": 0}, "on_each_pair's_order": {"agree": 1, "disagree": 0}, "mean_difference": -0.16, "mean_absolute_difference_as_percent_of_the_mean_size": 14.0, "mean_absolute_difference_in_changes_between_members_as_percent_of_their_mean_size": 13.0}}}, {"quantity": "standard potential against the hydrogen electrode, in V, with no outer waters", "methods_and_checks": ["Single points in def2-TZVPD and SMD water, with any CCSD(T) in a local approximation (DLPNO) and near its basis limit, on B3LYP-D4's structures and vibrations of the lowest forms that a learned potential proposed, at 25 °C. Each species' form was chosen by ωB97M-V, allowing for outer waters, and so needn't be its lowest without them, or in another method. Against 76 potentials that were measured, or follow from measured constants, ωB97M-V's values with no outer waters were 0.47 V off on average (83% of their mean size), with a mean error of +0.43. The other methods' average misses were: PBE0-D3(BJ) 0.36, r²SCAN-D4 0.27, LC-ωPBE-D3(BJ) 0.44, CCSD(T) 0.29 (on 12). Between like-charged cases that differ only in the ion or the ligand, the 104 changes were off by 29% of their measured mean size, and 99% of the 83 of 0.2 V or more had the right sign. Within one oxidation state, the 46 changes were off by 18% of their measured mean size, and 100% of the 35 of 0.2 V or more had the right sign. The check of ωB97M-V, whose marks were 0.3 V, 50% and 85%, was missed."], "members": [{"member": "q = 0", "note": "[WOCl(OH)₂(H₂O)₂] + e⁻ ⇌ [WCl(OH)₄(H₂O)]⁻.", "ωB97M-V": -0.89, "PBE0-D3(BJ)": -1.12, "r²SCAN-D4": -1.27, "LC-ωPBE-D3(BJ)": -1.0}, {"member": "q = −1", "note": "[WOCl(OH)₃(H₂O)]⁻ + e⁻ ⇌ [WCl(OH)₅]²⁻.", "ωB97M-V": -1.39, "PBE0-D3(BJ)": -1.64, "r²SCAN-D4": -1.79, "LC-ωPBE-D3(BJ)": -1.48}], "agreement": {"margin": 0.05, "all methods": {"on_each_member's_sign": {"agree": 2, "disagree": 0}, "on_each_pair's_order": {"agree": 1, "disagree": 0}}, "PBE0-D3(BJ) against ωB97M-V": {"on_each_member's_sign": {"agree": 2, "disagree": 0}, "on_each_pair's_order": {"agree": 1, "disagree": 0}, "mean_difference": -0.24, "mean_absolute_difference_as_percent_of_the_mean_size": 21.1, "mean_absolute_difference_in_changes_between_members_as_percent_of_their_mean_size": 4.0}, "r²SCAN-D4 against ωB97M-V": {"on_each_member's_sign": {"agree": 2, "disagree": 0}, "on_each_pair's_order": {"agree": 1, "disagree": 0}, "mean_difference": -0.39, "mean_absolute_difference_as_percent_of_the_mean_size": 34.2, "mean_absolute_difference_in_changes_between_members_as_percent_of_their_mean_size": 4.0}, "LC-ωPBE-D3(BJ) against ωB97M-V": {"on_each_member's_sign": {"agree": 2, "disagree": 0}, "on_each_pair's_order": {"agree": 1, "disagree": 0}, "mean_difference": -0.1, "mean_absolute_difference_as_percent_of_the_mean_size": 8.8, "mean_absolute_difference_in_changes_between_members_as_percent_of_their_mean_size": 4.0}}}]}